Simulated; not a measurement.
{"formula": "Ho5Rh3", "space_group": "P6_3/mcm", "property": "phonon-limited electrical resistivity", "method": {"name": "An attempt at harmonic phonons and their coupling to the electrons by linear response in r²SCAN, without spin–orbit coupling", "program": "our DFT code", "known_error": "In our tests, several metals that have been made had an imaginary phonon in PBEsol, and of the 48 that didn't, three had one in r²SCAN."}, "notes": ["The run wasn't on the structure given, but on the one to which it relaxes again in r²SCAN without moments.", "The remaining notes are on the crystal's structure and ground state.", "A real form can lie above another if it is made at high pressure or temperature. DFT can also misrank two forms, as r²SCAN puts rutile above anatase, and hcp Co above bcc.", "Ho is calculated as trivalent, with its 4f electrons held in the core, so their moment and levels are left out. Its PAW file is pslibrary's, regenerated with an added f projector that was set by agreement with VASP."], "caution": "The crystal's structure or ground state is in some doubt; see the notes after the results.", "structure": {"cell": {"a": 8.17, "c": 6.231}, "sites": [["Ho", "4d", "1/3", "2/3", 0], ["Ho", "6g", 0.2537, 0, 0.25], ["Rh", "6g", 0.6046, 0, 0.25]], "relaxed_in": "r²SCAN", "starting_structure": "a measured one from the Crystallography Open Database"}, "values": {"resistivity_300K_microohm_cm": null}, "ground_state": {"method": "r²SCAN", "program": "our DFT code", "energy_above_hull_meV_per_atom": 35, "magnetic_order_without_4f_moments": "ferromagnetic", "kind_of_order_is_decided_in_this_method": false}, "notes_on_the_results": {"notes": ["No value is given. The ground state has moments, which a run in PBEsol didn't keep, and this calculation is of the crystal without them.", "In r²SCAN it has an imaginary harmonic phonon, of 4.2i meV at Γ. The crystal may distort, or be held by its atoms' own motion, or the functional may be wrong. A mode this small can also come from too few k-points. Over the two modes of that frequency, Rh has 63% of the atoms' mean square displacement and Ho 37%. That displacement is 77% along c and 23% in the plane of a and b. Of the mean square motion between Rh and its nearest neighbours (Ho), 1% is along the bonds and the rest across them.", "The remaining notes are on the crystal's structure and ground state.", "The crystal lies 35 meV per atom above another structure of this formula, one built by analogy with a form of Ho₅Ir₃, in space group P4/ncc.", "The magnetic order is undecided, since the lowest states are too close to rank with confidence. DFT often gives a metal weak moments, outside its 4f shells, that the real one lacks, so this one's may not be real. In the real crystal, ordered 4f spins can induce such weak moments, and set their order."]}, "run_times": {"this_property": ["Our DFT code, r²SCAN single point, 2 runs (16 atoms): 25 s (36 k-points) and 66 s (288 k-points) on 4 vCPUs (Intel Xeon).", "Our DFT code, r²SCAN relaxation (16 atoms, 150 k-points, 5 steps): 28 s on 16 vCPUs (Intel Xeon).", "Our DFT code, r²SCAN DFPT electron–phonon coupling with its ground state, Boltzmann resistivity and Eliashberg equations, stopped early after an imaginary phonon (16 atoms, 6×6×6 k-mesh, 2×2×2 q-mesh): 7.0 min on 60 vCPUs (Intel Xeon).", "Together these used 7.2 vCPU-hours."]}}